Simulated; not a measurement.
{"formula": "CsNaPaCl6", "space_group": "P-31c", "property": "refractive index and optical absorption", "method": {"name": "r²SCAN+rVV10 by independent particles, moved to HSE06's gap, without excitons, local fields, phonons or spin–orbit coupling", "program": "dft", "known_error": "We have no test on magnets, and in our tests on 54 other crystals with direct gaps over 1.2 eV, it missed the refractive index measured below the gap by 3% on average."}, "notes": ["Spin–orbit coupling, which is left out, splits a partly filled f shell, and may change the gap and this spectrum markedly.", "The onsets share the error of HSE06's gap. We have no test on such magnets, and in our tests on four magnetic dioxides of actinides HSE06 missed the measured gap by 0.3 eV on average.", "The remaining notes are on the crystal's structure and ground state.", "Few compounds of Pa have been made, so a missing competing phase is likelier than usual.", "A partly filled 5f shell has several states in r²SCAN, and a calculation can end in one that is up to 0.1 eV per atom above the lowest, with another gap and another ranking of the magnetic orders.", "r²SCAN puts the filled 5f levels of protactinium too high and the empty ones too low, so the real gap may be much wider than r²SCAN's, as it was by 1.5 to 2 eV in our tests of three dioxides.", "With spin–orbit coupling a gap in r²SCAN+rVV10 is usually too narrow, so it needn't be nearer the real one than the gap without.", "r²SCAN+rVV10 can choose the wrong magnetic order, or give one to a crystal that really has none."], "caution": "Some of these results are doubtful; see the notes after them.", "structure": {"cell": {"a": 7.071, "c": 15.026}, "sites": [["Cs", "2b", 0, 0, 0], ["Na", "2c", "1/3", "2/3", 0.25], ["Pa", "2d", "2/3", "1/3", 0.25], ["Cl", "12i", 0.0129, 0.3764, 0.648]], "relaxed_in": "r²SCAN+rVV10", "starting_structure": "a calculated one from the Alexandria database"}, "values": {"refractive_index_at_long_wavelengths": 1.57, "electronic_permittivity": 2.46, "refractive_index_at_589_nm": 1.59, "refractive_index_at_589_nm_by_polarisation": {"across c": 1.59, "along c": 1.58}, "birefringence_at_long_wavelengths": 0.001, "birefringence_at_589_nm": 0.001, "abbe_number": 48, "onset_of_direct_absorption_at_1_per_μm_eV": 4.93, "onset_above_band_gap_eV": 1.45, "onset_of_direct_absorption_at_10_per_μm_eV": 5.14, "direct_absorption_at_589_nm_per_μm": 0, "efficiency_of_an_ideal_solar_cell_0.5_μm_thick_by_direct_absorption_percent": 0.1}, "ground_state": {"method": "r²SCAN+rVV10", "program": "dft", "energy_above_hull_meV_per_atom": 40, "magnetic_order": "ferromagnetic", "kind_of_order_is_decided_in_this_method": false}, "notes_on_the_results": {"notes": ["Every transition is moved up by 2.12 eV, which makes the least direct gap 3.48 eV, as in HSE06. That is also its band gap.", "The transition across r²SCAN+rVV10's least direct gap, at Γ, is forbidden or nearly so: its Kane energy 2|p|²/m is under 0.01 eV. No transition at that point up to 3.0 eV higher has a mean Kane energy of 1 eV.", "Direct absorption that is under 1 per μm, but can still matter in a thick piece, begins at the least direct gap of 3.48 eV.", "The polarisations' onsets lie close together: their spread, from where one reaches 1 per μm to where all do, is 0.04 eV.", "Up to 10 eV, the mean ε₂, smoothed by 0.1 eV, has peaks of 0.39 at 5.1 eV, 1.9 at 7.2 eV and 4.4 at 9.2 eV.", "The shift exceeds the gap that it corrects, so the strength of the absorption near the edge is uncertain. Where that absorption is strong, the index is uncertain too, even at long wavelengths. In a magnet one shift for all transitions is crude, and those within an ion's own shell, which colour many such crystals, are missing. With Pa, spin–orbit coupling could lower the edge by anything from almost nothing to about 1.2 eV, and no value from this spectrum is corrected for that. If p, d or f levels of Pa form a band edge, spin–orbit coupling mixes them, which can brighten a weak or forbidden transition, though not one that parity forbids. r²SCAN+rVV10 misplaces the f levels of Pa, so the transitions from or to them are unreliable.", "The remaining notes are on the crystal's structure and ground state.", "The ground state's moments on protactinium are the spins alone, without the orbital moments that spin–orbit coupling brings. The real moments on protactinium, and their order, may be quite different, or they may vanish.", "The magnetic order is undecided, since the lowest states are too close to rank with confidence. The spins lie 7.1 Å or more apart and hardly couple, so they would be paramagnetic at all but the lowest temperatures."]}, "run_times": {"this_property": ["HSE06 single point with band energies (18 atoms, 12 k-points, bands at 3 k-points, spin-polarised): 3.9 min on 16 vCPUs (AMD EPYC).", "HSE06 single point with band energies (18 atoms, 12 k-points, bands at 3 k-points, spin-polarised): 2.4 min on 32 vCPUs (AMD EPYC).", "PBEsol+U single point, 2 runs (18 atoms, 4 k-points, spin-polarised): 26 to 33 s each on 4 vCPUs (Intel Xeon).", "PBEsol+U search for the lowest filling of the orbitals (18 atoms, 4 k-points, spin-polarised, light settings): 66 s on 4 vCPUs (Intel Xeon).", "r²SCAN+rVV10 single point with independent-particle optics, 2 runs (18 atoms, 75 k-points, spin-polarised): 42 s (1 k-point for the optics, 55 empty bands) and 4.4 min (134 empty bands, k·p interpolation between the k-points) on 16 vCPUs (AMD EPYC).", "Together these used 3.8 vCPU-hours."]}}